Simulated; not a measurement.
{"material": "amorphous SiO₂/largely crystalline HfO₂ with an oxide layer of 75% Ca and 25% Na", "family": "dipole layers between amorphous silica and largely crystalline hafnia", "design": {"dopant": "Ca", "codopant": "Na", "share": 25}, "added_cations_1e14_per_cm2": {"Ca": 5.44, "Na": 1.81}, "method": "Learned potentials made this structure. NEP89 quenched the two films, and PET-MAD relaxed them, and then, with every mass set to 25 u, melted the middle of the stack at 5000 K, held it at 3200 K for 4.5 ps, cooled it to 1400 K in 9 ps and then to 100 K, and relaxed it. r²SCAN at 500 eV (PAW, Γ point, dipole correction) then relaxed it for up to 12 steps, towards 0.12 eV/Å. Atoms tagged 0 stayed where the potentials put them, and those tagged 2 moved as one body. The undoped stacks' and crystalline oxides' values were calculated beforehand in the DFT code, with the same PAW files. A threshold shift is the vacuum step of a blank, which is the same stack with a layer of HfO₂, less this stack's.", "check_against_measurements": "This method missed its check: for six elements, differences between mean shifts were 0.32 V off, where 0.25 was allowed and predicting no change gives 0.44. That supports a large change's direction, and not its size. The other quantities are unchecked. No measured shift was compared for Ca. No measured shift was compared for Na.", "limits": "There is no silicon channel, gate metal or fixed charge, and the layer was put at the interface by hand. The potentials have no explicit long-range electrostatics. PET-MAD's energies favour large dipoles more than r²SCAN's do, so it probably exaggerates differences between layers. The slab's free faces can set its gap. The melt's height is fixed by an assumed volume for each oxide, which the added thickness mostly repeats.", "note": "This is one small glass. Its step scatters from glass to glass by 0.6 to 1.2 V, depending on the layer, so only the mean of many is a prediction. A state's shares are as the DFT code divides it among the atoms, and another division would give other shares.", "zero_of_the_shifts": "The blank only adds HfO₂ to HfO₂, which should shift nothing, yet its vacuum step lies 0.26 ± 0.05 V from that of the stack with no layer, for an unknown cause. So the zero of these shifts is unsure by about that much, and those from the blank were mostly more negative than the measured ones.", "threshold_shift_of_all_cells_V": {"mean": -1.138, "standard_error": 0.086, "cells": 128, "mean_from_the_stack_with_no_layer": -0.874}, "r2SCAN": {"vacuum_step_hafnia_less_silica_eV": -0.718, "slab_gap_eV": 4.238, "highest_filled_state_shares": {"Si": 0.0, "O": 0.93, "Hf": 0.04, "Ca": 0.02, "Na": 0.01}, "lowest_empty_state_shares": {"Si": 0.0, "O": 0.41, "Hf": 0.58, "Ca": 0.0, "Na": 0.0}, "threshold_shift_V": -1.424, "largest_force_left_eV_per_angstrom": 0.093, "dopants": {"Ca": {"effective_coordination_number": 5.24, "oxygen_bond_angstrom": 2.37, "share_of_its_oxygens_on_Si": 0.41, "share_of_its_oxygens_on_Hf": 0.78}, "Na": {"effective_coordination_number": 4.79, "oxygen_bond_angstrom": 2.355, "share_of_its_oxygens_on_Si": 0.44, "share_of_its_oxygens_on_Hf": 0.67}}, "Si_O_Si_bridges": 43, "oxygens_on_one_Si": 10, "O_O_bonds": 0}, "structure_from_the_learned_potentials": {"cell_angstrom": [10.5, 10.5, 28.0], "elements": "Si Si O O O Si O Si Si O O Si O O Si O O O O O O Si O O Si Si Si Si O O O Si O O O O Si O Si O O O O O Si O O O Si O O Si O Si O O Si O O O Si O Si O O O O O Si O Si O Hf O Hf O O O O O O O O O Hf Hf Hf Hf O O O O O O O Hf Hf Hf O O O O O Hf Hf O O O O Hf O Hf O O O Hf O Hf Hf O Hf O O Hf O O O O Hf Hf Hf O Hf O O O O O Hf O Hf O O O O Ca Ca O Ca O Ca Na Ca O O Ca Na O O", "tags": "110100111011100001001011010000100110001000000011011111000101111100111011111111111121212121222112112221222221222212122122121212212121112121111222111111111111111", "positions_angstrom": [[2.492, 5.882, 13.944], [5.728, 7.519, 9.316], [6.332, 1.3, 5.006], [3.272, 3.34, 10.198], [5.314, 8.679, 8.213], [4.929, 1.329, 5.86], [4.147, 1.427, 11.607], [7.64, 3.47, 10.312], [0.819, 10.18, 12.771], [9.841, 3.925, 6.733], [5.997, 3.045, 10.231], [8.711, 1.077, 11.812], [1.007, 3.818, 11.229], [1.359, 10.039, 5.252], [8.41, 9.022, 7.2], [3.289, 8.158, 5.433], [5.456, 6.79, 6.229], [7.869, 4.462, 11.547], [3.045, 9.826, 7.445], [9.927, 9.384, 6.771], [4.502, 6.585, 9.835], [8.284, 3.799, 7.194], [1.818, 1.284, 10.231], [8.298, 1.668, 13.217], [10.483, 0.13, 5.898], [9.886, 7.467, 12.217], [7.74, 1.018, 5.78], [6.879, 6.454, 6.924], [4.402, 2.863, 5.94], [0.426, 1.409, 6.768], [10.28, 0.513, 11.867], [3.821, 6.833, 6.212], [3.861, 0.31, 5.169], [1.338, 0.734, 16.881], [4.15, 2.991, 17.385], [8.003, 7.577, 6.595], [0.567, 2.962, 7.159], [3.082, 6.84, 7.69], [1.644, 2.877, 10.024], [7.867, 2.301, 6.767], [8.279, 9.181, 8.792], [9.19, 0.723, 5.026], [6.716, 6.516, 8.543], [3.444, 5.372, 5.585], [4.472, 10.071, 8.219], [1.948, 3.514, 6.585], [4.839, 3.587, 12.557], [3.981, 10.239, 9.774], [2.856, 9.693, 5.815], [1.029, 5.427, 14.382], [8.556, 2.128, 10.575], [3.439, 5.815, 8.867], [6.492, 8.241, 10.543], [1.193, 1.454, 15.435], [8.104, 3.951, 8.786], [0.556, 2.949, 8.777], [3.469, 4.04, 6.535], [0.358, 8.626, 12.89], [7.447, 10.14, 6.562], [9.155, 8.086, 10.93], [4.626, 2.934, 11.088], [2.363, 10.085, 12.071], [1.584, 5.384, 11.22], [4.116, 7.591, 17.26], [3.98, 4.497, 8.04], [5.157, 0.792, 7.393], [2.074, 5.63, 9.707], [7.81, 10.285, 11.304], [3.053, 0.478, 10.88], [7.414, 4.981, 6.499], [7.957, 8.982, 10.371], [0.299, 6.264, 11.572], [7.379, 6.409, 18.871], [2.946, 7.425, 14.344], [7.88, 1.417, 18.84], [3.576, 5.023, 14.836], [0.456, 8.056, 17.311], [5.727, 6.912, 13.676], [5.884, 5.469, 16.229], [7.752, 2.369, 17.042], [2.433, 5.459, 18.344], [9.5, 2.584, 19.29], [2.356, 9.499, 22.986], [4.474, 10.486, 17.71], [2.354, 2.815, 21.46], [4.438, 2.378, 14.216], [5.853, 8.063, 21.466], [9.095, 9.021, 17.503], [4.104, 6.66, 20.98], [5.968, 2.327, 19.208], [9.355, 9.495, 22.99], [7.604, 9.182, 21.173], [2.353, 1.438, 22.932], [9.618, 0.07, 18.725], [8.495, 4.551, 15.001], [4.106, 0.149, 22.557], [4.747, 6.767, 15.354], [9.21, 3.919, 16.637], [2.354, 6.689, 22.935], [0.604, 9.182, 21.17], [0.607, 6.661, 20.979], [7.517, 7.664, 17.312], [0.604, 3.932, 21.167], [5.854, 2.815, 21.46], [7.605, 0.148, 22.558], [2.352, 4.247, 22.987], [7.602, 6.662, 20.979], [7.891, 4.729, 17.984], [4.103, 1.411, 20.976], [7.605, 5.398, 22.559], [0.607, 1.41, 20.974], [9.354, 2.814, 21.46], [9.275, 7.44, 19.269], [5.856, 4.243, 22.989], [5.804, 7.859, 19.317], [4.104, 5.399, 22.561], [7.606, 1.41, 20.976], [5.75, 8.985, 17.484], [0.605, 5.398, 22.558], [9.355, 6.685, 22.933], [0.778, 1.284, 18.898], [4.105, 3.933, 21.172], [2.337, 7.792, 19.376], [9.354, 8.064, 21.464], [0.06, 5.164, 17.426], [4.107, 9.185, 21.169], [9.354, 1.434, 22.929], [2.721, 5.646, 12.32], [2.355, 8.065, 21.463], [3.949, 1.572, 18.821], [0.605, 0.149, 22.556], [5.605, 8.74, 15.521], [3.989, 6.459, 18.924], [5.584, 5.234, 18.863], [5.854, 9.493, 22.994], [2.35, 0.182, 19.232], [9.355, 4.245, 22.987], [2.238, 2.708, 19.293], [6.012, 3.771, 17.258], [7.264, 10.23, 17.942], [0.695, 6.606, 18.706], [5.855, 1.433, 22.927], [7.605, 3.933, 21.17], [5.852, 6.684, 22.935], [2.565, 2.225, 15.001], [6.661, 4.856, 13.524], [4.744, 9.055, 13.376], [5.918, 3.023, 15.258], [9.739, 4.519, 13.16], [0.126, 2.652, 15.752], [2.16, 4.131, 16.556], [7.665, 7.738, 14.85], [7.382, 0.915, 15.095], [8.868, 9.578, 15.695], [0.935, 0.343, 14.248], [2.443, 9.26, 17.555], [0.233, 7.537, 15.044], [5.191, 0.632, 14.076], [9.02, 6.808, 13.352]]}, "structure_after_r2SCAN": {"cell_angstrom": [10.5, 10.5, 28.0], "elements": "Si Si O O O Si O Si Si O O Si O O Si O O O O O O Si O O Si Si Si Si O O O Si O O O O Si O Si O O O O O Si O O O Si O O Si O Si O O Si O O O Si O Si O O O O O Si O Si O Hf O Hf O O O O O O O O O Hf Hf Hf Hf O O O O O O O Hf Hf Hf O O O O O Hf Hf O O O O Hf O Hf O O O Hf O Hf Hf O Hf O O Hf O O O O Hf Hf Hf O Hf O O O O O Hf O Hf O O O O Ca Ca O Ca O Ca Na Ca O O Ca Na O O", "tags": "110100111011100001001011010000100110001000000011011111000101111100111011111111111121212121222112112221222221222212122122121212212121112121111222111111111111111", "positions_angstrom": [[2.447, 5.709, 13.795], [5.688, 7.496, 9.297], [6.332, 1.3, 5.006], [3.293, 3.205, 10.065], [5.314, 8.679, 8.213], [4.929, 1.329, 5.86], [4.027, 1.379, 11.612], [7.637, 3.308, 10.241], [0.787, 9.909, 12.563], [9.841, 3.925, 6.733], [6.0, 2.843, 10.118], [8.794, 0.95, 11.664], [1.066, 3.642, 11.217], [1.359, 10.039, 5.252], [8.41, 9.022, 7.2], [3.289, 8.158, 5.433], [5.456, 6.79, 6.229], [7.861, 4.232, 11.511], [3.045, 9.826, 7.445], [9.927, 9.384, 6.771], [4.465, 6.566, 9.825], [8.284, 3.799, 7.194], [1.814, 1.166, 10.113], [8.546, 1.63, 13.07], [10.483, 0.13, 5.898], [9.792, 7.208, 12.082], [7.74, 1.018, 5.78], [6.879, 6.454, 6.924], [4.402, 2.863, 5.94], [0.426, 1.409, 6.768], [10.304, 0.264, 11.615], [3.821, 6.833, 6.212], [3.861, 0.31, 5.169], [1.391, 0.427, 16.611], [4.178, 2.716, 17.101], [8.003, 7.577, 6.595], [0.567, 2.962, 7.159], [3.082, 6.84, 7.69], [1.669, 2.763, 9.967], [7.867, 2.301, 6.767], [8.279, 9.181, 8.792], [9.19, 0.723, 5.026], [6.716, 6.516, 8.543], [3.444, 5.372, 5.585], [4.472, 10.071, 8.219], [1.948, 3.514, 6.585], [4.878, 3.473, 12.426], [4.04, 10.222, 9.772], [2.856, 9.693, 5.815], [0.985, 5.214, 14.167], [8.563, 1.95, 10.398], [3.407, 5.794, 8.855], [6.407, 8.237, 10.538], [1.238, 1.166, 15.185], [8.104, 3.951, 8.786], [0.556, 2.949, 8.777], [3.469, 4.04, 6.535], [0.33, 8.362, 12.667], [7.447, 10.14, 6.562], [9.007, 7.868, 10.848], [4.626, 2.83, 10.976], [2.336, 9.87, 11.902], [1.523, 5.242, 11.129], [4.156, 7.321, 16.996], [3.98, 4.497, 8.04], [5.157, 0.792, 7.393], [2.029, 5.511, 9.621], [7.8, 10.175, 11.324], [3.014, 0.376, 10.828], [7.414, 4.981, 6.499], [7.911, 8.902, 10.351], [0.168, 6.028, 11.372], [7.394, 6.136, 18.585], [2.91, 7.234, 14.212], [7.896, 1.12, 18.568], [3.521, 4.822, 14.658], [0.47, 7.785, 17.049], [5.709, 6.664, 13.422], [5.924, 5.175, 15.868], [7.762, 2.068, 16.781], [2.455, 5.187, 18.064], [9.523, 2.306, 18.969], [2.373, 9.192, 22.694], [4.499, 10.212, 17.422], [2.37, 2.507, 21.169], [4.49, 2.017, 13.905], [5.87, 7.756, 21.174], [9.114, 8.745, 17.24], [4.121, 6.353, 20.688], [5.979, 2.033, 18.934], [9.372, 9.188, 22.699], [7.62, 8.875, 20.882], [2.37, 1.131, 22.641], [9.635, -0.204, 18.449], [8.525, 4.223, 14.877], [4.123, -0.158, 22.266], [4.739, 6.525, 15.108], [9.266, 3.595, 16.487], [2.371, 6.382, 22.644], [0.621, 8.875, 20.879], [0.624, 6.354, 20.688], [7.54, 7.38, 17.026], [0.621, 3.625, 20.876], [5.871, 2.508, 21.169], [7.622, -0.159, 22.267], [2.368, 3.94, 22.695], [7.619, 6.355, 20.688], [7.891, 4.436, 17.743], [4.12, 1.104, 20.685], [7.621, 5.091, 22.268], [0.623, 1.103, 20.683], [9.371, 2.507, 21.168], [9.288, 7.175, 18.993], [5.872, 3.936, 22.698], [5.827, 7.575, 19.037], [4.12, 5.091, 22.27], [7.622, 1.103, 20.684], [5.772, 8.717, 17.211], [0.622, 5.091, 22.266], [9.371, 6.378, 22.642], [0.813, 0.979, 18.613], [4.121, 3.626, 20.881], [2.361, 7.513, 19.087], [9.371, 7.757, 21.173], [0.09, 4.882, 17.212], [4.124, 8.878, 20.877], [9.371, 1.127, 22.637], [2.688, 5.575, 12.163], [2.372, 7.758, 21.172], [3.978, 1.294, 18.53], [0.622, -0.158, 22.265], [5.631, 8.489, 15.256], [4.004, 6.177, 18.646], [5.591, 4.963, 18.522], [5.87, 9.185, 22.703], [2.377, -0.117, 18.948], [9.372, 3.938, 22.696], [2.256, 2.418, 18.991], [6.042, 3.496, 16.951], [7.288, 9.935, 17.688], [0.716, 6.341, 18.444], [5.872, 1.126, 22.636], [7.622, 3.626, 20.879], [5.868, 6.377, 22.644], [2.63, 1.868, 14.702], [6.678, 4.606, 13.489], [4.925, 8.748, 13.045], [5.938, 2.699, 14.976], [9.726, 4.17, 13.039], [0.219, 2.391, 15.534], [2.187, 3.831, 16.321], [7.641, 7.497, 14.658], [7.464, 0.699, 14.826], [8.9, 9.314, 15.436], [0.872, 0.072, 14.027], [2.475, 8.965, 17.248], [0.189, 7.287, 14.84], [5.367, 0.334, 13.721], [8.987, 6.543, 13.249]]}, "run_times": ["melt and quench of 2 cells with the learned potential PET-MAD, 64 runs (159 atoms): 2,047 to 5,089 s each on 4 vCPUs (AMD EPYC, Intel Xeon).", "r²SCAN relaxation, 128 runs (159 atoms): 94 to 1,174 s each on 16 vCPUs (AMD EPYC, Intel Xeon).", "HSE06 single point, 4 runs (159 atoms): 416 to 817 s each on 16 vCPUs (AMD EPYC, Intel Xeon)."]}